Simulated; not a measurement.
{"formula": "SrCu3Zn", "space_group": "Imma", "property": "plasma frequency and Fermi velocity", "method": {"name": "r²SCAN", "program": "The DFT code and BoltzTraP2 26.3.1", "known_error": "In our tests on 28 metals, its plasma frequencies missed the measured ones by 13% in the median and were mostly too high, most of all in the magnets Fe and FeSn, at 1.7 and 2.6 times the measured."}, "notes": ["BoltzTraP2 interpolated the bands from 1408 irreducible k-points. The sums over the Fermi surface are at 300 K, without spin–orbit coupling. The plasma frequency is Drude's, unscreened. All electrons are taken to have one mean free path λ, which isn't calculated. Correlations that make electrons heavier are left out."], "values": {"plasma_frequency_eV": 4.41, "rms_fermi_velocity_1e5_m_per_s": 5.59, "resistivity_times_mean_free_path_1e-16_ohm_m2": 15.0, "lowest_plasma_frequency_eV": 3.67, "highest_plasma_frequency_eV": 4.89, "resistivity_times_mean_free_path_along_best_axis_1e-16_ohm_m2": 12.6, "resistivity_times_mean_free_path_along_worst_axis_1e-16_ohm_m2": 19.8}, "structure": {"cell": {"a": 4.957, "b": 9.098, "c": 8.359}, "sites": [["Sr", "4e", 0, 0.25, 0.4417], ["Cu", "4e", 0, 0.25, 0.829], ["Cu", "8g", 0.25, 0.5321, 0.25], ["Zn", "4a", 0, 0, 0]], "relaxed_in": "r²SCAN", "starting_structure": "a calculated one from the Alexandria database"}, "ground_state": {"method": "r²SCAN", "program": "dft", "energy_above_hull_meV_per_atom": 52, "magnetic_order": "none"}, "notes_on_the_results": {"notes": ["The plasma frequency is 4.89 eV along a, 4.57 along c and 3.67 along b, with a root mean square of 4.41. On their own k-mesh, these sums have 0.45 states per eV and atom at the Fermi level.", "The resistivity times λ is 12.6 × 10⁻¹⁶ Ω m² along a, 14.2 along c and 19.8 along b, with a harmonic mean of 15.0."]}, "run_times": {"this_property": ["r²SCAN single point with band energies, 8 runs (10 atoms, 256 k-points): from 13 s (bands at 89 k-points) to 46 s (bands at 704 k-points) on 16 vCPUs (Intel Xeon), summing to 4.3 min.", "BoltzTraP2, band interpolation and Boltzmann transport, 4 runs (10 atoms): from 7 s (5 bands, 89 irreducible k-points) to 17 s (6 bands, 1,408 irreducible k-points) on 4 vCPUs (AMD EPYC), summing to 39 s.", "Together these used 71 vCPU-minutes."]}}